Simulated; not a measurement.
{"formula": "SrSn2S3", "space_group": "P2_1/c", "property": "Bader charges", "method": {"name": "r²SCAN+rVV10, with Bader's analysis of the density", "program": "our DFT code", "known_error": "In our tests on over 100 crystals, our DFT code's and VASP's mean charges of an element differed by 0.01 e in the median, and by about 0.3 e at most, in perchlorates, where our DFT code's match a calculation with all the electrons."}, "notes": ["Sites are numbered by element in the order of the structure's list, and are given only where an element's atoms differ by 0.05 e or more.", "A Bader charge is not an oxidation state: in a salt it's usually smaller, and in an alloy it also counts how the atoms share the space.", "Our own script averages the atoms' charges, and gives any maximum of the density on a bond between two like atoms of a non-metal or metalloid to those atoms.", "The values leave out spin–orbit coupling.", "The remaining notes are on the crystal's structure and ground state.", "The gap in r²SCAN+rVV10 is typically 20 to 30% too narrow, by our tests."], "structure": {"cell": {"a": 6.055, "b": 12.455, "c": 8.279, "beta": 84.02}, "sites": [["Sr", "4e", 0.2567, 0.0856, 0.3815], ["Sn", "4e", 0.2504, 0.7624, 0.8907], ["Sn", "4e", 0.2566, 0.084, 0.8879], ["S", "4e", 0.2436, 0.5757, 0.1576], ["S", "4e", 0.3255, 0.2417, 0.6437], ["S", "4e", 0.3164, 0.5867, 0.6318]], "relaxed_in": "r²SCAN+rVV10", "starting_structure": "a calculated one from the Alexandria database"}, "values": {"mean_charges_e": {"Sr": 1.54, "Sn": 1.02, "S": -1.19}, "charges_of_unlike_sites_e": {"S1": -1.26, "S2": -1.18, "S3": -1.13}, "mean_basin_volumes_Å3": {"Sr": 19.0, "Sn": 24.2, "S": 29.3}}, "ground_state": {"method": "r²SCAN+rVV10", "program": "our DFT code", "energy_above_hull_meV_per_atom": 52, "magnetic_order": "none"}, "run_times": {"this_property": ["Our DFT code, r²SCAN+rVV10 single point with Bader charges (24 atoms, 72 k-points): 25 s on 16 vCPUs (AMD EPYC)."]}}